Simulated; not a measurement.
{"formula": "Y2Ir4GaGe3", "space_group": "P-4m2", "property": "relaxed structure and formation energy", "method": {"name": "r²SCAN", "program": "our DFT code", "known_error": "On alloys and other crystals with few anions or none in our tests, it missed measured formation enthalpies by 0.05 eV per atom and volumes by 1.5% on average. Its competing phases and elements may have used any of our builds. Put on one zero, their energies agreed within 0.13 meV per atom in nine of ten, but about one magnetic run in fifty ended in another state."}, "notes": ["A learned potential took the relaxation's first steps, and DFT finished it. No distortion of lower symmetry was looked for, except any that an order of spins or orbitals brings, so the crystal may be unstable against one.", "The values with spin–orbit coupling rest on a further run, with no atom moved. All the others leave it out. In our tests on six compounds, our DFT code and VASP differed by 0.01 eV per atom on average in the coupling's effect on the formation energy.", "The hull is built from a list of measured and predicted phases of these elements, in the same method. Most of those were relaxed by a learned potential and then loosely by DFT, which in a few left the potential's cell as it was.", "In our tests the cohesive energies of 22 transition metals missed by 0.4 eV per atom on average, and a compound carries its elements' errors in proportion.", "The states at the Fermi level are averaged over about 0.1 eV.", "A label such as Ir1 counts that element's sites, in the structure's order.", "The formation energy is relative to hcp Y (ferromagnetic in r²SCAN, unlike the real metal; the moments lower that metal by about 40 meV per Y atom), fcc Ir, α-Ga and diamond Ge.", "Our list of phases has no other structure of this formula, so none was compared."], "structure": {"cell": {"a": 4.162, "c": 10.229}, "sites": [["Y", "2g", 0, 0.5, 0.25], ["Ir", "1a", 0, 0, 0], ["Ir", "1b", 0.5, 0.5, 0], ["Ir", "2g", 0, 0.5, 0.6342], ["Ga", "1c", 0.5, 0.5, 0.5], ["Ge", "1d", 0, 0, 0.5], ["Ge", "2g", 0, 0.5, 0.8687]], "relaxed_in": "r²SCAN", "before_relaxation": {"source": "a calculated one from the Alexandria database", "space_group": "P-4m2", "cell": {"a": 4.199, "c": 10.289}, "sites": [["Y", "2g", 0, 0.5, 0.2496], ["Ir", "1a", 0, 0, 0], ["Ir", "1b", 0.5, 0.5, 0], ["Ir", "2g", 0, 0.5, 0.6334], ["Ga", "1c", 0.5, 0.5, 0.5], ["Ge", "1d", 0, 0, 0.5], ["Ge", "2g", 0, 0.5, 0.8681]]}}, "values": {"formation_energy_eV_per_atom": -0.847, "energy_above_hull_meV_per_atom": 29, "cohesive_energy_eV_per_atom": 5.97, "band_gap_eV": 0.0, "states_at_fermi_level_per_eV_per_atom": 0.56, "unenhanced_sommerfeld_coefficient_mJ_per_K2_per_mol_of_atoms": 1.32, "density_g_per_cm3": 11.57, "volume_Å3_per_atom": 17.72, "magnetic_order": "none", "formation_energy_with_spin_orbit_eV_per_atom": -0.835, "band_gap_with_spin_orbit_eV": 0.0, "states_at_fermi_level_with_spin_orbit_per_eV_per_atom": 0.49, "dimensions_of_bonding": 3, "is_polar": false, "nearest_neighbours_Å": {"Ir–Ge": 2.4, "Ir–Ga": 2.49, "Y–Ir": 3.17}, "neighbours": {"Y": "8 Ir (4 at 3.17 and 4 at 3.30 Å), 6 Ge (4 at 3.18 and 2 at 3.30 Å) and 2 Ga at 3.30 Å [1 more Ge at 3.90 Å]", "Ir1 and Ir2": "4 Ge at 2.48 Å, 4 Ir at 2.94 Å and 4 Y at 3.30 Å", "Ir3": "3 Ge (1 at 2.40 and 2 at 2.49 Å), 2 Ga at 2.49 Å and 4 Y at 3.17 Å", "Ga": "4 Ir at 2.49 Å, 4 Ge at 2.94 Å and 4 Y at 3.30 Å [distorted cuboctahedron]", "Ge1": "4 Ir at 2.49 Å, 4 Ga at 2.94 Å and 4 Y at 3.30 Å [distorted cuboctahedron]", "Ge2": "5 Ir (1 at 2.40 and 4 at 2.48 Å) and 4 Y at 3.18 Å"}, "shortest_distances_of_other_pairs_Å": {"Ge–Ge": 3.98}, "lowest_mixture_of_other_formulas": [{"formula": "Y4Ir7Ge6", "space_group": "Im-3m", "share_of_atoms": 0.817, "formation_energy_eV_per_atom": -0.942, "structure_is_by_analogy": true}, {"formula": "Ir3Ga5", "space_group": "P-4n2", "share_of_atoms": 0.146, "formation_energy_eV_per_atom": -0.517, "structure_is_from": "the Materials Project"}, {"formula": "YIrGe2", "space_group": "Immm", "share_of_atoms": 0.023, "formation_energy_eV_per_atom": -0.875, "structure_is_from": "the Materials Project"}, {"formula": "Y2Ir3Ga9", "space_group": "Cmcm", "share_of_atoms": 0.013, "formation_energy_eV_per_atom": -0.739, "structure_is_from": "the Materials Project"}], "energy_above_that_mixture_meV_per_atom": 29}, "notes_on_the_results": {"notes": ["No lower state came from starting with parallel or opposed spins."]}, "run_times": {"relaxation_and_ground_state": ["The learned potential PET-MAD, first guess at the structure, which DFT may not use (10 atoms): 27 s on 4 vCPUs (AMD EPYC).", "Our DFT code, r²SCAN single point, 9 runs (10 atoms): from 12 s (196 k-points, light settings) to 36 s (196 k-points, spin-polarised, light settings) on 4 vCPUs (AMD EPYC), summing to 3.4 min.", "Our DFT code, r²SCAN single point, 3 runs (20 atoms, spin-polarised, light settings): from 16 s (98 k-points) to 49 s (108 k-points) on 16 vCPUs (AMD EPYC), summing to 83 s.", "Our DFT code, r²SCAN relaxation (10 atoms, 256 k-points, 7 steps): 12 s on 16 vCPUs (AMD EPYC).", "Our DFT code, r²SCAN single point with band energies (10 atoms, 256 k-points, bands at 126 k-points): 12 s on 16 vCPUs (AMD EPYC).", "Our DFT code, r²SCAN single point with density of states (10 atoms, 147 k-points, 1,176-point k-mesh for the density of states): 37 s on 4 vCPUs (AMD EPYC).", "Our DFT code, r²SCAN+SOC single point with density of states (10 atoms, 147 k-points, 1,176-point k-mesh for the density of states): 28 s on 16 vCPUs (AMD EPYC).", "Together these used 54 vCPU-minutes."]}}